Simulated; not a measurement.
{"fragment": "CHOH", "formula": "CH2O", "face": "Al₃Ti(110)", "about": "Part of a network of reactions for the thermal atomic layer deposition of Al3Ti on itself. The slab was cut from the crystal at rev-vdW-DF2's lattice (a = 3.833, c = 8.610 Å), and is 8.1 Å thick, with its lowest 57% of atoms held and Al outermost. In rev-vdW-DF2 it had the lowest surface energy of 23 endings of 9 low-index faces that aren't polar, each in its smallest cell, at chemical potentials midway between those of the film's equilibria with its two neighbouring solids. In rev-vdW-DF2's tests of this slab with Cl, CO and an adatom, a finer k-mesh than the energies' moved an energy of adsorption by up to 0.03 eV (1.9%), a wider cell (where the site was the same) by 0.007 eV (0.5%), and more held layers by 0.07 eV (4.5%), where the percentages are of those energies' mean size.", "method": "Plane-wave PAW DFT. rev-vdW-DF2 made the structures and vibrations, from starts that learned potentials proposed, and r²SCAN+rVV10, optB88-vdW and RPBE are single points on those structures. optB88-vdW is close kin to rev-vdW-DF2, so their agreement shows little, and RPBE has no dispersion, so it binds large fragments too weakly. A star marks what is adsorbed. Each fragment is alone in its cell on a clean face, where a film that grows is crowded and rough. Energies are electronic, with no zero-point energy unless they say so. The slab is Al66Ti18, with its lowest 48 atoms held, in a cell of 1.40 nm² by 22.5 Å, with a dipole correction. Its k-mesh is 2×2 shifted for structures and 3×3 shifted for energies, which are extrapolated from a Gaussian smearing of 0.2 eV. Each energy had a search for lower electronic states. rev-vdW-DF2's also tested for a magnet, and the other methods have spin only where it found one. Free molecules and solids were relaxed in rev-vdW-DF2 too, in cells and meshes of their own, and each method has one cutoff for them and the slab. Atoms count as bonded within 1.22 times the sum of their covalent radii plus 0.1 Å, and hollows of different stacking aren't told apart. Wavenumbers are with the slab held still, so by the reduced mass the stretch of a bond to one of its atoms is too low, by up to about half where that atom is much the lighter.", "search": "The learned potential PET-MAD relaxed 40 starts, which were made by docking it at random sites. It then tried 16 changes to the lowest. Another learned potential relaxed 96 more starts. DFT relaxed 4 of the proposed structures.", "known_errors": ["Against 9 binding energies of H, O and small molecules on Ru, Rh and Ir, derived from measurements, the mean absolute error was 0.33 eV (29% of the mean size) in rev-vdW-DF2, 0.49 (43%) in r²SCAN+rVV10, 0.33 (29%) in optB88-vdW and 0.29 (25%) in RPBE. In rev-vdW-DF2, all of them were too strong. RPBE's error is mostly that of NH₃ and two alkanes, which it binds too weakly or not at all. In rev-vdW-DF2, 7 differences between them of over 0.2 eV (0.61 on average) were 25% off, and 100% had the right sign. So rev-vdW-DF2 missed our pass mark (0.2 eV and 25%, with differences under 50% off and 85% right in sign). Trends between faces are barely tested. No measured case had a halogen, a precursor or a large ligand, or was on Mo or a compound.", "A random 75 early fragments were searched again, about three times as hard and from another seed. In rev-vdW-DF2 that found a state over 0.1 eV lower (3% of a mean formation energy) in 6 of them, by at most 0.8 eV. The larger ones among them had had about 50 to 65 starts on PET-MAD, where later ones have 112."], "formation_energy_eV": {"reaction": "CH4(g) + H2O(g) → CHOH* + 2 H2(g)", "rev-vdW-DF2": 1.83, "r²SCAN+rVV10": 1.98, "optB88-vdW": 1.74, "RPBE": 2.55, "range": "0.81 eV, 40% of their mean size (0.24 eV without RPBE)", "signs": "agree"}, "in_rev-vdW-DF2": {"bonded": "C to 2 Al and 1 Ti; O to 1 Al", "bonds_to_the_slab_Å": {"C1–Al(s)": [1.96, 2.29], "C1–Ti(s)": [2.3], "O3–Al(s)": [1.87]}, "own_bonds_Å": {"C1–H2": 1.09, "C1–O3": 1.6, "O3–H4": 0.98}, "bader_charge_e": "not given, as its basins were doubtful", "work_function_eV": {"clean": 4.3, "with_it": 4.05}, "d_band_centre_of_the_bonded_atoms_when_clean_eV": 1.23, "largest_move_of_a_slab_atom_Å": 0.26, "poses_and_their_eV_above_it_on_the_structures_mesh": [["C to 2 Al and 1 Ti; O to 1 Al", 0.0], ["C to 2 Al; O to 1 Ti", 0.13], ["C to 2 Al", 0.23]], "structure_Å": "C1 0.00 0.00 0.92; H2 -0.36 -0.78 1.59; O3 1.21 0.65 1.75; H4 0.85 1.34 2.34; Ti(s) 0.29 -0.99 -1.14; Al(s) 1.79 1.11 0.03; Al(s) -1.27 1.25 0.10"}, "run_times": ["a search for a fragment's poses with the learned potential PET-MAD (88 atoms): 148 s on 16 vCPUs (AMD EPYC).", "relaxations with a learned potential, and not DFT (88 atoms): 25 s on one shared H100.", "rev-vdW-DF2 relaxation of a slab, 5 runs (84 to 88 atoms): 22 to 136 s each on 16 vCPUs (AMD EPYC, Intel Xeon).", "rev-vdW-DF2 single point on a slab, with a search for lower electronic states, 3 runs (84 to 88 atoms): 23 to 285 s each on 16 vCPUs (AMD EPYC).", "r²SCAN+rVV10 single point on a slab, with a search for lower electronic states, 2 runs (84 to 88 atoms): 110 to 200 s each on 16 vCPUs (AMD EPYC, Intel Xeon).", "optB88-vdW single point on a slab, with a search for lower electronic states, 2 runs (84 to 88 atoms): 43 to 58 s each on 16 vCPUs (AMD EPYC, Intel Xeon).", "RPBE single point on a slab, with a search for lower electronic states, 2 runs (84 to 88 atoms): 31 to 60 s each on 16 vCPUs (AMD EPYC, Intel Xeon).", "rev-vdW-DF2 force constants of an adsorbate by finite differences in the DFT code (88 atoms): 383 s on 16 vCPUs (Intel Xeon)."]}